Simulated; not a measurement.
{"step": "cyclo[CH(O)CH2CHCHCHCH]* → cyclo[CH(O)CHCHCHCHCH]* + H*", "face": "Rh(111)", "about": "Part of a network of reactions for the thermal atomic layer deposition of Rh on itself. The slab was cut from the crystal at rev-vdW-DF2's lattice (a = 3.811 Å), and is 6.6 Å thick, with its lowest 50% of atoms held. In rev-vdW-DF2's tests of this slab with Cl, CO and an adatom, a finer k-mesh than the energies' moved an energy of adsorption by up to 0.01 eV (0.6%), a wider cell (where the site was the same) by 0.04 eV (2.1%), and more held layers by 0.06 eV (3.0%), where the percentages are of those energies' mean size. The clean slab has no moment in rev-vdW-DF2, but r²SCAN+rVV10 has a magnetic state that is 3 meV an atom lower, which isn't used.", "method": "Plane-wave PAW DFT in our DFT code. rev-vdW-DF2 made the structures and vibrations, from starts that learned potentials proposed, and r²SCAN+rVV10, optB88-vdW and RPBE are single points on those structures. optB88-vdW is close kin to rev-vdW-DF2, so their agreement shows little, and RPBE has no dispersion, so it binds large fragments too weakly. A star marks what is adsorbed. Each fragment is alone in its cell on a clean face, where a film that grows is crowded and rough. Energies are electronic, with no zero-point energy unless they say so. The slab is Rh64, with its lowest 32 atoms held, in a cell of 1.01 nm² by 22.5 Å, with a dipole correction. Its k-mesh is 2×2 shifted for structures and 3×3 shifted for energies, which are extrapolated from a Gaussian smearing of 0.2 eV. Each energy had a search for lower electronic states. rev-vdW-DF2's also tested for a magnet, and the other methods have spin only where it found one. Wavenumbers are with the slab held still, so by the reduced mass the stretch of a bond to one of its atoms is too low, by up to about half where that atom is much the lighter. Reactants and products are each at their lowest found, and apart, from runs that aren't among those timed here. Atoms count as bonded within 1.22 times the sum of their covalent radii plus 0.1 Å, and hollows of different stacking aren't told apart.", "search": "The learned potential PET-MAD began 18 scans and 40 guesses with the bonds half made, and refined the lowest, which it also tried at 24 other places. Another learned potential climbed from 32 copies of the lowest tops. DFT tried 2 of the lowest paths, and a lower one may exist. Moves between sites and conformers are taken to be faster than the step. One calculator jumped between all these structures, which is the likely cause of any warning on its trajectory's energy.", "known_errors": ["Against 15 barriers of small molecules on Ru, Rh, Ir and NiAl, derived from measurements (three are those of functionals that match molecular beams, one of them RPBE), the mean absolute error was 0.41 eV (46% of the mean size) in rev-vdW-DF2, 0.50 (55%) in r²SCAN+rVV10, 0.35 (39%) in optB88-vdW and 0.16 (18%) in RPBE. On average rev-vdW-DF2 put the 7 from the gas 0.56 eV (77%) too low, the 5 splittings on the surface 0.29 eV (31%) too low and the 3 recombinations 0.28 eV (22%) too high. In rev-vdW-DF2, 29 differences between them of over 0.2 eV (0.87 on average) were 58% off, and 86% had the right sign. So rev-vdW-DF2 missed our pass mark (0.2 eV and 25%, with differences under 50% off and 85% right in sign). RPBE met it. Trends between faces are barely tested. No measured case had a halogen, a precursor or a large ligand, or was on Mo or a silicide.", "A random 162 steps were searched again on PET-MAD alone, about three times as hard and from another seed. In rev-vdW-DF2 its top was over 0.1 eV lower (about 14% of a typical barrier) in 24, and that much higher in 11. Only 10 of the lower ones were converged saddles that lead to the products, and those were at most 0.5 eV lower.", "As a test of the program alone, VASP made r²SCAN+rVV10 single points on the same structures for 1099 steps of smaller fragments without spin. Its barriers differed from our DFT code's by a mean 0.004 eV (0.6% of their mean size), and by at most 0.03."], "outcome": "The top is a saddle that was converged on DFT's forces, with a negative curvature along its mode. DFT relaxations from its two sides gave the structures before and after it. Those could stop at 0.05 eV/Å, so either may be a shelf and no true minimum. The saddle's mode hardly changes the reacting C–H distance, so it's mainly another motion, such as a turn, a slide or an approach to the slab.", "top_above_the_reactants_eV": {"rev-vdW-DF2": 0.41, "r²SCAN+rVV10": 0.44, "optB88-vdW": 0.46, "RPBE": 0.46, "range": "0.05 eV, 11% of their mean size (0.05 eV without RPBE)"}, "reaction_energy_eV": {"rev-vdW-DF2": -0.52, "r²SCAN+rVV10": -0.57, "optB88-vdW": -0.43, "RPBE": -0.4, "range": "0.17 eV, 35% of their mean size (0.14 eV without RPBE)", "signs": "agree"}, "rates": {"about": "By transition-state theory, at kT/h over the highest in free energy of the top and the two sides, with no tunnelling, diffusion or count of equivalent paths. Where two fragments meet, a constant is per site, and is to be multiplied by both coverages. The adsorbate's atoms vibrate harmonically on a rigid slab, with imaginary modes and those under 50 cm⁻¹ raised to that, which understates the entropy of what is loosely bound.", "°C": [200, 300, 400], "forward": {"rev-vdW-DF2_zero_point_change_to_the_top_eV": -0.09, "rev-vdW-DF2_prefactor_over_the_top_at_300_°C_per_s": "6.4e+12", "log10_rate_constant_per_s": {"rev-vdW-DF2": [9.4, 10.0, 10.5], "r²SCAN+rVV10": [9.1, 9.8, 10.2], "optB88-vdW": [8.9, 9.6, 10.1], "RPBE": [8.8, 9.5, 10.0], "range": [0.6, 0.5, 0.5], "range_without_RPBE": [0.5, 0.4, 0.4]}}, "backward": {"rev-vdW-DF2_zero_point_change_to_the_top_eV": 0.08, "rev-vdW-DF2_prefactor_over_the_top_at_300_°C_per_s": "6.8e+12", "log10_rate_constant_per_s": {"rev-vdW-DF2": [2.1, 4.0, 5.3], "r²SCAN+rVV10": [1.2, 3.3, 4.7], "optB88-vdW": [2.5, 4.3, 5.6], "RPBE": [2.8, 4.6, 5.8], "range": [1.6, 1.3, 1.1], "range_without_RPBE": [1.3, 1.0, 0.9]}}}, "in_rev-vdW-DF2": {"apart": {"cyclo[CH(O)CH2CHCHCHCH]*": "O to 2 Rh; C to 1 Rh (×4)", "H*": "H to 3 Rh", "cyclo[CH(O)CHCHCHCHCH]*": "O to 1 Rh; C to 1 Rh (×5)"}, "along_the_path": {"before": {"eV_against_the_top_on_the_structures_mesh": -0.3, "parting_C12–H13_Å": 1.1, "bonded": "O to 1 Rh; C to 1 Rh (×4)"}, "top": {"eV_against_the_top_on_the_structures_mesh": 0.0, "parting_C12–H13_Å": 1.15, "bonded": "O to 1 Rh; C to 1 Rh (×5)"}, "after": {"eV_against_the_top_on_the_structures_mesh": -0.67, "parting_C12–H13_Å": 2.4, "bonded": "O to 1 Rh; C to 1 Rh (×5); H to 3 Rh"}}, "at_the_top": {"bonds_to_the_slab_Å": {"O1–Rh(s)": [1.99], "C4–Rh(s)": [2.14], "C6–Rh(s)": [2.24], "C8–Rh(s)": [2.14], "C10–Rh(s)": [2.18], "C12–Rh(s)": [2.47]}, "own_bonds_Å": {"O1–C2": 1.41, "C2–C4": 1.52, "C4–C6": 1.42, "C6–C8": 1.46, "C8–C10": 1.45, "C2–C12": 1.54, "C10–C12": 1.51, "C12–H13": 1.15}, "bader_charge_e": -0.48, "bader_charges_e": {"O1": -0.92, "C2": 0.55, "C4": -0.08, "C6": -0.09, "C8": -0.07, "C10": -0.1, "C12": -0.04}, "work_function_eV": {"clean": 5.43, "with_it": 4.46}, "d_band_centre_of_the_bonded_atoms_when_clean_eV": -1.77, "largest_move_of_a_slab_atom_Å": 0.17, "wavenumbers_cm-1": "240i 93 111 119 315 326 370 402 428 460 509 543 601 731 754 807 831 840 874 896 940 975 991 1054 1092 1110 1134 1213 1252 1272 1296 1330 1355 1377 1405 2301 2836 2909 2975 2986 3010 3019", "structure_Å": "O1 0.00 0.00 2.05; C2 -1.11 0.58 2.70; H3 -0.97 0.34 3.78; C4 -2.40 -0.07 2.26; H5 -2.47 -1.13 2.56; C6 -3.62 0.66 2.15; H7 -4.57 0.15 2.37; C8 -3.64 2.12 2.11; H9 -4.49 2.63 2.58; C10 -2.35 2.80 2.10; H11 -2.41 3.87 2.38; C12 -1.09 2.12 2.56; H13 -0.22 2.34 1.84; H14 -0.71 2.62 3.46; Rh(s) -0.01 0.10 0.06; Rh(s) -2.78 0.08 0.16; Rh(s) -4.13 2.47 0.06; Rh(s) -1.43 2.54 0.15"}}, "run_times": ["a search for a fragment's poses with the learned potential PET-MAD (78 atoms): 477 s on 16 vCPUs (Intel Xeon).", "a search for a step's saddles with the learned potential PET-MAD (78 atoms): 1,679 s on 16 vCPUs (Intel Xeon).", "rev-vdW-DF2 search for a saddle and its ends in our DFT code, with the learned potential PET-MAD choosing the steps (78 atoms): 934 s on 16 vCPUs (Intel Xeon).", "rev-vdW-DF2 relaxation of a slab in our DFT code (64 atoms): 27 s on 16 vCPUs (AMD EPYC).", "rev-vdW-DF2 single point on a slab in our DFT code, with a search for lower electronic states, 3 runs (64 to 78 atoms): 21 to 310 s each on 16 vCPUs (AMD EPYC).", "r²SCAN+rVV10 single point on a slab in our DFT code, with a search for lower electronic states, 2 runs (64 to 78 atoms): 103 to 517 s each on 16 vCPUs (AMD EPYC, Intel Xeon).", "optB88-vdW single point on a slab in our DFT code, with a search for lower electronic states, 2 runs (64 to 78 atoms): 43 to 54 s each on 16 vCPUs (AMD EPYC).", "RPBE single point on a slab in our DFT code, with a search for lower electronic states, 2 runs (64 to 78 atoms): 26 to 53 s each on 16 vCPUs (AMD EPYC).", "searches for saddles and their ends with a learned potential, and not DFT (78 atoms): 11 s on one shared H100.", "rev-vdW-DF2 force constants of an adsorbate by finite differences in our DFT code, 3 runs (78 atoms): 412 to 639 s each on 16 vCPUs (AMD EPYC, Intel Xeon)."]}